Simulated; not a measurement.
{"formula": "Fe3Ge", "space_group": "Pm-3m", "property": "lattice thermal conductivity", "of": {"temperature_K": 600}, "method": {"name": "the phonons' Boltzmann equation with three-phonon, four-phonon and isotope scattering but none by electrons or spins, and wave-like tunnelling between branches, on forces from r²SCAN", "program": "The DFT code, phono3py 4.13 and FourPhonon 1.3, with our own scripts for the force constants", "known_error": "In our test on six metals, against the lattice's part in published calculations that have the electrons' scattering, three came within 15% and three were about 2 to 4 times too high, and four carbides and nitrides that we checked for their high values were 4 to 9 times too high."}, "notes": ["The conductivity is a mean over directions, for the perfect lattice as it is at 0 K, whether or not that survives to this temperature.", "The force constants were fitted to the forces in 72 randomly displaced supercells, without the long-range forces of Born charges, which need a gap.", "The forces are those of its ferromagnetic order at 0 K. Heat that the spins carry is left out, and so is their scattering of phonons.", "In r²SCAN the crystal has no gap, or one of under 0.1 eV. Heat that electrons carry, which is most of a good metal's, is left out, and so is their scattering of phonons. In our test, InAs, InSb and black phosphorus, whose calculated gaps are under 0.1 eV, came within 13% of their measured conductivities. Cu, TiC and θ-TaN came within 15% of the lattice's part in published calculations that have that scattering, but W was 4 times as high. Al was about 2 to 3.5 times as high as published even without it.", "The strongest bonds set the cubic forces' share, which says little of a loosely held atom.", "The carriers' medians are weighted by the heat that each mode carries, and that of the free path needn't be the product of the other two. These medians follow whichever modes still carry the heat, so more scattering can raise them.", "Branches are counted from the lowest at each wavevector.", "The phonons' mesh has 3,375 wavevectors, and a listed mode's share of the heat is that of all its equivalent wavevectors together. The modes nearest Γ also stand for the longer waves that the mesh misses, so their shares, and those of the lowest frequencies, depend on the mesh. The four-phonon rates are sampled at random, so the lifetime and share of a mode that is scattered mostly that way can be far off.", "Tunnelling between branches is in the conductivity, and is left out of the shares of the heat and of the medians. Tunnelling isn't calculated again for any figure in grains, with one isotope or without four-phonon scattering.", "The grains' walls are taken to scatter every phonon.", "The heat capacity and the diffusivity too are the vibrations' alone.", "The supercells' electrons are smeared by 0.2 eV, which weakens any anomaly that comes from the Fermi surface.", "Wavevectors q are in the reciprocal axes of the conventional cell.", "The remaining notes are on the crystal's structure and ground state.", "r²SCAN can give a metal moments that are too large, or that the real one lacks, and can choose the wrong order."], "caution": "The crystal's structure or ground state is in some doubt; see the notes after the results.", "values": {"conductivity_W_per_m_K": 6.6, "isotopically_pure_conductivity_W_per_m_K": 6.7, "conductivity_in_100_nm_grains_W_per_m_K": 6.1, "lattice_thermal_diffusivity_mm2_per_s": 2.0, "isochoric_heat_capacity_MJ_per_m3_K": 3.3, "heat_carriers": {"median_free_path_nm": 4.6, "median_speed_km_per_s": 2.6, "median_lifetime_ps": 1.8, "percent_of_heat_capacity_that_carries_half_the_heat": 9.7}, "frequency_below_which_heat_is_carried_cm-1": {"50%": 147, "90%": 225}, "percent_of_heat_by_frequency_cm-1": {"0 to 25": 2, "25 to 50": 8, "50 to 75": 7, "75 to 100": 11, "100 to 125": 11, "125 to 150": 13, "150 to 175": 14, "175 to 200": 12, "200 to 225": 12, "225 to 250": 5, "over 250": 5}, "percent_of_heat_by_branch": {"1": 16, "2": 16, "3": 26, "4": 4, "5": 5, "6": 7, "7 to 12": 26}, "modes_that_carry_the_most_heat": [{"branch": 3, "at": "q = (1/15, 1/15, 0)", "equivalent_wavevectors": 12, "frequency_cm-1": 50, "speed_km_per_s": 5.7, "lifetime_ps": 7.8, "percent_of_heat": 1.9}, {"branch": 3, "at": "q = (2/15, 1/15, 0)", "equivalent_wavevectors": 24, "frequency_cm-1": 75, "speed_km_per_s": 5.5, "lifetime_ps": 4.8, "percent_of_heat": 1.7}, {"branch": 3, "at": "q = (1/15, 0, 0)", "equivalent_wavevectors": 6, "frequency_cm-1": 30, "speed_km_per_s": 5.0, "lifetime_ps": 15, "percent_of_heat": 1.6}, {"branch": 3, "at": "q = (1/5, 2/15, 1/15)", "equivalent_wavevectors": 48, "frequency_cm-1": 127, "speed_km_per_s": 5.1, "lifetime_ps": 2.2, "percent_of_heat": 1.3}, {"branch": 3, "at": "q = (2/15, 1/15, 1/15)", "equivalent_wavevectors": 24, "frequency_cm-1": 86, "speed_km_per_s": 5.6, "lifetime_ps": 3.0, "percent_of_heat": 1.1}, {"branch": 3, "at": "q = (4/15, 2/15, 1/15)", "equivalent_wavevectors": 48, "frequency_cm-1": 148, "speed_km_per_s": 4.6, "lifetime_ps": 2.2, "percent_of_heat": 1.1}, {"branch": 2, "at": "q = (1/15, 0, 0)", "equivalent_wavevectors": 6, "frequency_cm-1": 22, "speed_km_per_s": 3.7, "lifetime_ps": 16, "percent_of_heat": 1.0}, {"branch": 1, "at": "q = (1/15, 0, 0)", "equivalent_wavevectors": 6, "frequency_cm-1": 22, "speed_km_per_s": 3.7, "lifetime_ps": 16, "percent_of_heat": 1.0}], "heat_capacity_weighted_anharmonic_linewidth_percent_of_frequency": 2.1, "cubic_forces_at_classical_thermal_displacements_percent_of_harmonic": 20, "four_phonon_percent_of_heat_carrying_phonons_scattering": 17, "tunnelling_percent_of_conductivity": 5}, "structure": {"cell": {"a": 3.663}, "sites": [["Fe", "3c", 0, 0.5, 0.5], ["Ge", "1a", 0, 0, 0]], "relaxed_in": "r²SCAN", "starting_structure": "a calculated one from the Materials Project"}, "ground_state": {"method": "r²SCAN", "program": "dft", "energy_above_hull_meV_per_atom": 0, "magnetic_order": "ferromagnetic"}, "notes_on_the_results": {"notes": ["The conductivity would be 25% higher without four-phonon scattering, and 5% lower in the relaxation-time approximation.", "Our own correction for the longest sound waves, which phono3py's mesh samples poorly, gives 3% of the conductivity.", "A separate calculation of its harmonic spectrum, by frozen waves, found no imaginary mode at its own wavevectors.", "The remaining notes are on the crystal's structure and ground state.", "Only estimates put some other structures of this formula higher, so one may still be lower. They rest partly on a stored DFT result in the DFT code's r²SCAN, and partly on a structure that a learned potential relaxed, and DFT didn't."]}, "run_times": {"this_property": ["Drawing of randomly displaced supercells: 1 s on 4 vCPUs (AMD EPYC).", "r²SCAN single point, 76 runs (spin-polarised): from 29 s (16 atoms, 80 k-points) to 10 min (32 atoms, 144 k-points) on 16 vCPUs, summing to 2.5 h.", "phono3py and FourPhonon, phonon Boltzmann transport with three-phonon scattering and randomly sampled four-phonon processes, after a fit of force constants to given forces (4 atoms, 3,375 three-phonon q-points): 97 s on 16 vCPUs (AMD EPYC).", "Together these used 40 vCPU-hours."]}}